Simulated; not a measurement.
{"material": "amorphous Hf₀.₈Zr₀.₂O₂ on 4H-SiC", "family": "amorphous insulators on GaN and silicon carbide", "design": {"channel": "4H-SiC", "host": "Hf", "guest": "Zr", "share": 0.2, "nitrogen": 0}, "what": "one periodic stack of amorphous Hf₀.₈Zr₀.₂O₂ and 4H-SiC(0001), with two interfaces", "formula": "Hf24Zr6C120H24O72Si120", "method": "Quenched from the melt with the learned potential PET-MAD, and partly relaxed in r²SCAN with the channel's inner planes held. The barriers use this stack's line-up, HSE06 edges for the channel, and dielectric-dependent PBE0 edges for the vibrating glass. The channel is two mirrored halves, whose backs are capped with hydrogen and face each other across a gap.", "check_against_measurements": {"summary": "Barriers for holes were compared with 18 photoemission values from three groups, mostly of simple oxides on GaN. A change of insulator within one group's values was 0.63 eV off, against 1.03 eV for predicting no change, but among the metal oxides alone it was hardly better than predicting no change. Barriers for electrons failed the same check (1.6 eV off, no better than no change), and oxynitrides, the interface's own dipole and the other properties are unchecked.", "properties": {"barrier for holes": {"bar": "missed, with an error in a change of 0.63 eV, where 0.5 was allowed and predicting no change gives 1.03", "least_change_taken_as_resolved": "0.65 eV"}}, "failed": {"barrier for electrons": "an error in a change of 1.63 eV, against a bar of 0.50 and 1.60 for predicting no change"}}, "known_limit": "Against 12 measured cases on GaN and SiC, ten of this method's conduction edges were within about 0.8 eV, as often high as low. MgO's was about 3 eV too low, and that of an oxide of Al and Ti 1.5 eV too high. So a change in the barrier for electrons between insulators was no better than predicting none.", "caveats": ["By our own rule, a cell is partly crystallised if its cations' strongest Bragg peak is over half a perfect crystal's. Glassy ones have 0.15 to 0.4 of it, and some lie between.", "The hybrid's gaps of these glasses can miss those of real films by about 2 eV either way. Silica's is 9.9 eV against a measured 8.9 (Afanas'ev and Stesmans, 2000), and MgO's barriers on GaN are 2.3 eV for holes and 0.1 for electrons, against a measured 1.2 and 2.8 (Supardan and colleagues, 2019)."], "against_photoemission": "This very pair wasn't compared. In the check's HfO₂ on 4H-SiC, the insulator's conduction edge over the channel's valence edge is 0.23 eV above one group's measured value, and the barrier for holes is 0.57 eV above one group's measured value. This design may miss by another amount.", "quench_ps": 13.8, "partly_crystallised": false, "strongest_bragg_peak_of_the_cations": 0.367, "barriers_ev": {"electrons": 0.717, "holes": 2.212}, "r2scan_gap_at_one_k_point_ev": 2.953, "largest_force_left_ev_angstrom": 0.028, "structure_from_learned_potential": {"lattice_angstrom": [[9.228, 5.328, 0.0], [-9.228, 5.328, 0.0], [0.0, 0.0, 43.614]], "sites_fractional": [["Si", 0.0018, 0.4995, 0.6287], ["Si", 0.1647, 0.8301, 0.6291], ["Si", 0.001, 0.9969, 0.6286], ["Si", 0.1684, 0.3316, 0.6279], ["Si", 0.334, 0.6659, 0.629], ["Si", 0.333, 0.1652, 0.631], ["Si", 0.5015, 0.4991, 0.6267], ["Si", 0.6666, 0.8308, 0.6286], ["Si", 0.5022, 0.9979, 0.6295], ["Si", 0.6665, 0.3312, 0.6293], ["Si", 0.8325, 0.6669, 0.6288], ["Si", 0.8366, 0.1677, 0.6282], ["C", 0.1675, 0.6658, 0.6143], ["C", 0.3343, 0.9987, 0.6159], ["C", 0.1676, 0.1641, 0.6147], ["C", 0.3335, 0.4993, 0.6139], ["C", 0.5012, 0.8324, 0.6142], ["C", 0.4994, 0.3295, 0.6144], ["C", 0.6684, 0.6675, 0.6133], ["C", 0.8341, 0.9993, 0.6147], ["C", 0.6682, 0.1653, 0.6145], ["C", 0.8334, 0.4996, 0.6151], ["C", 0.9997, 0.8314, 0.6139], ["C", 0.0012, 0.3327, 0.6137], ["Si", 0.1668, 0.6666, 0.5709], ["Si", 0.3335, 0.9999, 0.5716], ["Si", 0.1671, 0.166, 0.571], ["Si", 0.3331, 0.5, 0.5707], ["Si", 0.5002, 0.8333, 0.5709], ["Si", 0.4995, 0.3319, 0.571], ["Si", 0.6673, 0.6673, 0.5704], ["Si", 0.8333, 0.9999, 0.5709], ["Si", 0.6668, 0.1663, 0.5709], ["Si", 0.8332, 0.5, 0.5712], ["Si", 0.9998, 0.8329, 0.5707], ["Si", 1.0, 0.3331, 0.5706], ["C", 0.1667, 0.5, 0.5563], ["C", 0.3333, 0.8333, 0.5563], ["C", 0.1667, 1.0, 0.5563], ["C", 0.3333, 0.3333, 0.5563], ["C", 0.5, 0.6667, 0.5563], ["C", 0.5, 0.1667, 0.5563], ["C", 0.6667, 0.5, 0.5563], ["C", 0.8333, 0.8333, 0.5563], ["C", 0.6667, 1.0, 0.5563], ["C", 0.8333, 0.3333, 0.5563], ["C", 0.0, 0.6667, 0.5563], ["C", 0.0, 0.1667, 0.5563], ["Si", 0.1667, 0.5, 0.5129], ["Si", 0.3333, 0.8333, 0.5129], ["Si", 0.1667, 1.0, 0.5129], ["Si", 0.3333, 0.3333, 0.5129], ["Si", 0.5, 0.6667, 0.5129], ["Si", 0.5, 0.1667, 0.5129], ["Si", 0.6667, 0.5, 0.5129], ["Si", 0.8333, 0.8333, 0.5129], ["Si", 0.6667, 1.0, 0.5129], ["Si", 0.8333, 0.3333, 0.5129], ["Si", 0.0, 0.6667, 0.5129], ["Si", 0.0, 0.1667, 0.5129], ["C", 0.1667, 0.6667, 0.4984], ["C", 0.3333, 0.0, 0.4984], ["C", 0.1667, 0.1667, 0.4984], ["C", 0.3333, 0.5, 0.4984], ["C", 0.5, 0.8333, 0.4984], ["C", 0.5, 0.3333, 0.4984], ["C", 0.6667, 0.6667, 0.4984], ["C", 0.8333, 0.0, 0.4984], ["C", 0.6667, 0.1667, 0.4984], ["C", 0.8333, 0.5, 0.4984], ["C", 0.0, 0.8333, 0.4984], ["C", 0.0, 0.3333, 0.4984], ["Si", 0.1667, 0.6667, 0.4551], ["Si", 0.3333, 0.0, 0.4551], ["Si", 0.1667, 0.1667, 0.4551], ["Si", 0.3333, 0.5, 0.4551], ["Si", 0.5, 0.8333, 0.4551], ["Si", 0.5, 0.3333, 0.4551], ["Si", 0.6667, 0.6667, 0.4551], ["Si", 0.8333, 0.0, 0.4551], ["Si", 0.6667, 0.1667, 0.4551], ["Si", 0.8333, 0.5, 0.4551], ["Si", 0.0, 0.8333, 0.4551], ["Si", 0.0, 0.3333, 0.4551], ["C", 1.0, 0.5, 0.4408], ["C", 0.1667, 0.8333, 0.4408], ["C", 0.0, 0.0, 0.4408], ["C", 0.1667, 0.3333, 0.4408], ["C", 0.3333, 0.6667, 0.4408], ["C", 0.3333, 0.1667, 0.4408], ["C", 0.5, 0.5, 0.4408], ["C", 0.6667, 0.8333, 0.4408], ["C", 0.5, 1.0, 0.4408], ["C", 0.6667, 0.3333, 0.4408], ["C", 0.8333, 0.6667, 0.4408], ["C", 0.8333, 0.1667, 0.4408], ["Si", 1.0, 0.5, 0.3974], ["Si", 0.1667, 0.8333, 0.3974], ["Si", 0.0, 0.0, 0.3974], ["Si", 0.1667, 0.3333, 0.3974], ["Si", 0.3333, 0.6667, 0.3974], ["Si", 0.3333, 0.1667, 0.3974], ["Si", 0.5, 0.5, 0.3974], ["Si", 0.6667, 0.8333, 0.3974], ["Si", 0.5, 1.0, 0.3974], ["Si", 0.6667, 0.3333, 0.3974], ["Si", 0.8333, 0.6667, 0.3974], ["Si", 0.8333, 0.1667, 0.3974], ["C", 0.1667, 0.6667, 0.3829], ["C", 0.3333, 0.0, 0.3829], ["C", 0.1667, 0.1667, 0.3829], ["C", 0.3333, 0.5, 0.3829], ["C", 0.5, 0.8333, 0.3829], ["C", 0.5, 0.3333, 0.3829], ["C", 0.6667, 0.6667, 0.3829], ["C", 0.8333, 0.0, 0.3829], ["C", 0.6667, 0.1667, 0.3829], ["C", 0.8333, 0.5, 0.3829], ["C", 0.0, 0.8333, 0.3829], ["C", 0.0, 0.3333, 0.3829], ["H", 0.1667, 0.6667, 0.3584], ["H", 0.3333, 0.0, 0.3584], ["H", 0.1667, 0.1667, 0.3584], ["H", 0.3333, 0.5, 0.3584], ["H", 0.5, 0.8333, 0.3584], ["H", 0.5, 0.3333, 0.3584], ["H", 0.6667, 0.6667, 0.3584], ["H", 0.8333, 0.0, 0.3584], ["H", 0.6667, 0.1667, 0.3584], ["H", 0.8333, 0.5, 0.3584], ["H", 0.0, 0.8333, 0.3584], ["H", 0.0, 0.3333, 0.3584], ["Si", 0.0033, 0.51, 0.9991], ["Si", 0.168, 0.8422, 0.9998], ["Si", 0.0008, 0.0083, 0.9992], ["Si", 0.1676, 0.3431, 0.9993], ["Si", 0.337, 0.6764, 0.0017], ["Si", 0.336, 0.1729, 0.9979], ["Si", 0.5015, 0.5047, 0.9998], ["Si", 0.666, 0.8349, 0.9986], ["Si", 0.5028, 0.0056, 0.0006], ["Si", 0.6676, 0.3359, 0.9997], ["Si", 0.8352, 0.6724, 0.0012], ["Si", 0.8335, 0.1725, 0.0006], ["C", 0.1677, 0.6742, 0.0145], ["C", 0.3356, 0.0072, 0.0139], ["C", 0.1693, 0.1745, 0.0128], ["C", 0.3347, 0.5053, 0.0141], ["C", 0.504, 0.8398, 0.0149], ["C", 0.501, 0.3369, 0.0135], ["C", 0.6666, 0.6702, 0.0145], ["C", 0.833, 0.0039, 0.0134], ["C", 0.6688, 0.1721, 0.0151], ["C", 0.8342, 0.503, 0.014], ["C", 0.0013, 0.8418, 0.0145], ["C", 0.0011, 0.3404, 0.0138], ["Si", 0.1665, 0.668, 0.0577], ["Si", 0.3336, 0.0015, 0.0574], ["Si", 0.1674, 0.168, 0.0571], ["Si", 0.3334, 0.5004, 0.0576], ["Si", 0.5011, 0.8346, 0.0579], ["Si", 0.5, 0.3335, 0.0573], ["Si", 0.6663, 0.6672, 0.0577], ["Si", 0.8331, 0.0001, 0.0573], ["Si", 0.6671, 0.1677, 0.058], ["Si", 0.8335, 0.5, 0.0575], ["Si", 0.0003, 0.8352, 0.0577], ["Si", 0.0003, 0.3348, 0.0575], ["C", 0.1667, 0.5, 0.072], ["C", 0.3333, 0.8333, 0.072], ["C", 0.1667, 1.0, 0.072], ["C", 0.3333, 0.3333, 0.072], ["C", 0.5, 0.6667, 0.072], ["C", 0.5, 0.1667, 0.072], ["C", 0.6667, 0.5, 0.072], ["C", 0.8333, 0.8333, 0.072], ["C", 0.6667, 1.0, 0.072], ["C", 0.8333, 0.3333, 0.072], ["C", 0.0, 0.6667, 0.072], ["C", 0.0, 0.1667, 0.072], ["Si", 0.1667, 0.5, 0.1155], ["Si", 0.3333, 0.8333, 0.1155], ["Si", 0.1667, 1.0, 0.1155], ["Si", 0.3333, 0.3333, 0.1155], ["Si", 0.5, 0.6667, 0.1155], ["Si", 0.5, 0.1667, 0.1155], ["Si", 0.6667, 0.5, 0.1155], ["Si", 0.8333, 0.8333, 0.1155], ["Si", 0.6667, 1.0, 0.1155], ["Si", 0.8333, 0.3333, 0.1155], ["Si", 0.0, 0.6667, 0.1155], ["Si", 0.0, 0.1667, 0.1155], ["C", 0.1667, 0.6667, 0.1299], ["C", 0.3333, 0.0, 0.1299], ["C", 0.1667, 0.1667, 0.1299], ["C", 0.3333, 0.5, 0.1299], ["C", 0.5, 0.8333, 0.1299], ["C", 0.5, 0.3333, 0.1299], ["C", 0.6667, 0.6667, 0.1299], ["C", 0.8333, 0.0, 0.1299], ["C", 0.6667, 0.1667, 0.1299], ["C", 0.8333, 0.5, 0.1299], ["C", 0.0, 0.8333, 0.1299], ["C", 0.0, 0.3333, 0.1299], ["Si", 0.1667, 0.6667, 0.1732], ["Si", 0.3333, 0.0, 0.1732], ["Si", 0.1667, 0.1667, 0.1732], ["Si", 0.3333, 0.5, 0.1732], ["Si", 0.5, 0.8333, 0.1732], ["Si", 0.5, 0.3333, 0.1732], ["Si", 0.6667, 0.6667, 0.1732], ["Si", 0.8333, 0.0, 0.1732], ["Si", 0.6667, 0.1667, 0.1732], ["Si", 0.8333, 0.5, 0.1732], ["Si", 0.0, 0.8333, 0.1732], ["Si", 0.0, 0.3333, 0.1732], ["C", 1.0, 0.5, 0.1875], ["C", 0.1667, 0.8333, 0.1875], ["C", 0.0, 0.0, 0.1875], ["C", 0.1667, 0.3333, 0.1875], ["C", 0.3333, 0.6667, 0.1875], ["C", 0.3333, 0.1667, 0.1875], ["C", 0.5, 0.5, 0.1875], ["C", 0.6667, 0.8333, 0.1875], ["C", 0.5, 1.0, 0.1875], ["C", 0.6667, 0.3333, 0.1875], ["C", 0.8333, 0.6667, 0.1875], ["C", 0.8333, 0.1667, 0.1875], ["Si", 1.0, 0.5, 0.2309], ["Si", 0.1667, 0.8333, 0.2309], ["Si", 0.0, 0.0, 0.2309], ["Si", 0.1667, 0.3333, 0.2309], ["Si", 0.3333, 0.6667, 0.2309], ["Si", 0.3333, 0.1667, 0.2309], ["Si", 0.5, 0.5, 0.2309], ["Si", 0.6667, 0.8333, 0.2309], ["Si", 0.5, 1.0, 0.2309], ["Si", 0.6667, 0.3333, 0.2309], ["Si", 0.8333, 0.6667, 0.2309], ["Si", 0.8333, 0.1667, 0.2309], ["C", 0.1667, 0.6667, 0.2454], ["C", 0.3333, 0.0, 0.2454], ["C", 0.1667, 0.1667, 0.2454], ["C", 0.3333, 0.5, 0.2454], ["C", 0.5, 0.8333, 0.2454], ["C", 0.5, 0.3333, 0.2454], ["C", 0.6667, 0.6667, 0.2454], ["C", 0.8333, 0.0, 0.2454], ["C", 0.6667, 0.1667, 0.2454], ["C", 0.8333, 0.5, 0.2454], ["C", 0.0, 0.8333, 0.2454], ["C", 0.0, 0.3333, 0.2454], ["H", 0.1667, 0.6667, 0.2699], ["H", 0.3333, 0.0, 0.2699], ["H", 0.1667, 0.1667, 0.2699], ["H", 0.3333, 0.5, 0.2699], ["H", 0.5, 0.8333, 0.2699], ["H", 0.5, 0.3333, 0.2699], ["H", 0.6667, 0.6667, 0.2699], ["H", 0.8333, 0.0, 0.2699], ["H", 0.6667, 0.1667, 0.2699], ["H", 0.8333, 0.5, 0.2699], ["H", 0.0, 0.8333, 0.2699], ["H", 0.0, 0.3333, 0.2699], ["Hf", 0.93, 0.8772, 0.7659], ["O", 0.8276, 0.6715, 0.667], ["O", 0.4101, 0.3263, 0.891], ["Zr", 0.2876, 0.154, 0.7981], ["O", 0.8044, 0.5799, 0.7232], ["O", 0.8459, 0.1716, 0.6675], ["Zr", 0.6705, 0.9747, 0.8744], ["Hf", 0.4792, 0.8111, 0.698], ["O", 0.0156, 0.8079, 0.9088], ["Hf", 0.3302, 0.1556, 0.7141], ["O", 0.6596, 0.3225, 0.9613], ["O", 0.6719, 0.5773, 0.8401], ["O", 0.5008, 0.4992, 0.962], ["O", 0.2899, 0.9738, 0.7863], ["O", 0.4964, 0.1402, 0.7227], ["O", 0.0876, 0.5664, 0.7785], ["O", 0.6708, 0.996, 0.7137], ["O", 0.3887, 0.5745, 0.9108], ["O", 0.0443, 0.0747, 0.784], ["O", 0.8892, 0.2892, 0.7834], ["Hf", 0.9985, 0.1925, 0.9308], ["O", 0.5176, 0.6575, 0.7191], ["O", 0.6656, 0.3175, 0.6667], ["O", 0.34, 0.6824, 0.9647], ["O", 0.6217, 0.1268, 0.8475], ["Hf", 0.5742, 0.6687, 0.821], ["Zr", 0.0409, 0.3632, 0.694], ["Hf", 0.7112, 0.2724, 0.8082], ["O", 0.2556, 0.1947, 0.8433], ["Hf", 0.6566, 0.1385, 0.9323], ["O", 0.5786, 0.8591, 0.8333], ["Zr", 0.2527, 0.3533, 0.8694], ["O", 0.5172, 0.0172, 0.9637], ["O", 0.7812, 0.7774, 0.7975], ["Hf", 0.4642, 0.9511, 0.8128], ["O", 0.8218, 0.1343, 0.9036], ["Hf", 0.4374, 0.1639, 0.8659], ["O", 0.1236, 0.6429, 0.905], ["Hf", 0.1556, 0.9961, 0.9315], ["O", 0.0162, 0.529, 0.9611], ["O", 0.9925, 0.7403, 0.7774], ["Hf", 0.2053, 0.5424, 0.8137], ["O", 0.9821, 0.1585, 0.7217], ["Hf", 0.2143, 0.554, 0.9329], ["O", 0.3414, 0.7491, 0.7953], ["Hf", 0.8521, 0.6285, 0.8187], ["Hf", 0.2102, 0.7801, 0.7608], ["O", 0.6844, 0.5533, 0.9174], ["O", 0.8333, 0.176, 0.9625], ["O", 0.1725, 0.4269, 0.7315], ["O", 0.326, 0.163, 0.6687], ["Hf", 0.8443, 0.9931, 0.6947], ["Hf", 0.9129, 0.6079, 0.9291], ["O", 0.5392, 0.9615, 0.9049], ["Hf", 0.158, 0.8131, 0.8725], ["O", 0.4901, 0.234, 0.8179], ["O", 0.0102, 0.0325, 0.9609], ["Hf", 0.8997, 0.4959, 0.7501], ["Zr", 0.3771, 0.4695, 0.7472], ["O", 0.8428, 0.6727, 0.9646], ["O", 0.0081, 0.4922, 0.666], ["O", 0.2843, 0.0134, 0.8968], ["O", 0.3338, 0.9563, 0.8465], ["O", 0.2178, 0.3864, 0.7879], ["O", 0.8571, 0.4267, 0.9058], ["O", 0.6607, 0.8208, 0.9612], ["O", 0.3617, 0.8146, 0.7313], ["O", 0.5682, 0.2262, 0.9051], ["O", 0.1552, 0.357, 0.9608], ["O", 0.8519, 0.8416, 0.7219], ["O", 0.0704, 0.6572, 0.7247], ["O", 0.3379, 0.1795, 0.9591], ["O", 0.3703, 0.5333, 0.8414], ["O", 0.8534, 0.4436, 0.8389], ["O", 0.1508, 0.6368, 0.8486], ["O", 0.85, 0.3298, 0.7205], ["O", 0.6059, 0.0892, 0.7852], ["Hf", 0.9946, 0.4568, 0.8719], ["O", 0.1466, 0.946, 0.7275], ["O", 0.4787, 0.3953, 0.7184], ["Hf", 0.662, 0.1763, 0.6976], ["O", 0.6889, 0.81, 0.8899], ["O", 0.1025, 0.3765, 0.9026], ["O", 0.1631, 0.3298, 0.6654], ["Hf", 0.5207, 0.3568, 0.9311], ["Hf", 0.0041, 0.7711, 0.6996], ["O", 0.4979, 0.5759, 0.7817], ["O", 0.7572, 0.4577, 0.7846], ["O", 0.9903, 0.9852, 0.6664], ["Hf", 0.5979, 0.6846, 0.9253], ["O", 0.5157, 0.5064, 0.6632], ["O", 0.3431, 0.6775, 0.6662], ["O", 0.1452, 0.8202, 0.6663], ["O", 0.0016, 0.7791, 0.8453], ["O", 0.5165, 0.9971, 0.6675], ["Hf", 0.6384, 0.5803, 0.699], ["O", 0.2998, 0.2396, 0.7559], ["Zr", 0.0358, 0.2528, 0.765], ["O", 0.6694, 0.8317, 0.6671], ["O", 0.1646, 0.859, 0.9628], ["O", 0.115, 0.1375, 0.9061], ["O", 0.0848, 0.3639, 0.8443]]}, "structure_after_r2scan": {"lattice_angstrom": [[9.228, 5.328, 0.0], [-9.228, 5.328, 0.0], [0.0, 0.0, 43.614]], "sites_fractional": [["Si", 0.0008, 0.4968, 0.6289], ["Si", 0.1663, 0.829, 0.6278], ["Si", 0.9994, 0.9935, 0.6287], ["Si", 0.1666, 0.329, 0.6281], ["Si", 0.3329, 0.6635, 0.6288], ["Si", 0.3328, 0.1635, 0.6298], ["Si", 0.5002, 0.4961, 0.6266], ["Si", 0.6636, 0.8261, 0.6286], ["Si", 0.5004, 0.9954, 0.6291], ["Si", 0.6651, 0.3284, 0.629], ["Si", 0.8311, 0.6633, 0.6293], ["Si", 0.8346, 0.1646, 0.6281], ["C", 0.1665, 0.6631, 0.6141], ["C", 0.3343, 0.9974, 0.6149], ["C", 0.1655, 0.1616, 0.6147], ["C", 0.3323, 0.4967, 0.6141], ["C", 0.5, 0.8299, 0.6142], ["C", 0.4991, 0.3282, 0.614], ["C", 0.6675, 0.6646, 0.6135], ["C", 0.8323, 0.9959, 0.6151], ["C", 0.6669, 0.1627, 0.6144], ["C", 0.8327, 0.4973, 0.6153], ["C", 0.9987, 0.8287, 0.614], ["C", 0.9997, 0.3301, 0.6138], ["Si", 0.1666, 0.6659, 0.5708], ["Si", 0.3338, 0.9998, 0.5712], ["Si", 0.1665, 0.1656, 0.571], ["Si", 0.3328, 0.4995, 0.5707], ["Si", 0.5, 0.8328, 0.5708], ["Si", 0.4997, 0.3319, 0.5708], ["Si", 0.6673, 0.6668, 0.5705], ["Si", 0.833, 0.9992, 0.571], ["Si", 0.6666, 0.1659, 0.5709], ["Si", 0.8331, 0.4998, 0.5713], ["Si", 0.9994, 0.8323, 0.5708], ["Si", 0.9998, 0.3328, 0.5706], ["C", 0.1667, 0.5, 0.5563], ["C", 0.3333, 0.8333, 0.5563], ["C", 0.1667, 1.0, 0.5563], ["C", 0.3333, 0.3333, 0.5563], ["C", 0.5, 0.6667, 0.5563], ["C", 0.5, 0.1667, 0.5563], ["C", 0.6667, 0.5, 0.5563], ["C", 0.8333, 0.8333, 0.5563], ["C", 0.6667, 1.0, 0.5563], ["C", 0.8333, 0.3333, 0.5563], ["C", 0.0, 0.6667, 0.5563], ["C", 0.0, 0.1667, 0.5563], ["Si", 0.1667, 0.5, 0.5129], ["Si", 0.3333, 0.8333, 0.5129], ["Si", 0.1667, 1.0, 0.5129], ["Si", 0.3333, 0.3333, 0.5129], ["Si", 0.5, 0.6667, 0.5129], ["Si", 0.5, 0.1667, 0.5129], ["Si", 0.6667, 0.5, 0.5129], ["Si", 0.8333, 0.8333, 0.5129], ["Si", 0.6667, 1.0, 0.5129], ["Si", 0.8333, 0.3333, 0.5129], ["Si", 0.0, 0.6667, 0.5129], ["Si", 0.0, 0.1667, 0.5129], ["C", 0.1667, 0.6667, 0.4984], ["C", 0.3333, 0.0, 0.4984], ["C", 0.1667, 0.1667, 0.4984], ["C", 0.3333, 0.5, 0.4984], ["C", 0.5, 0.8333, 0.4984], ["C", 0.5, 0.3333, 0.4984], ["C", 0.6667, 0.6667, 0.4984], ["C", 0.8333, 0.0, 0.4984], ["C", 0.6667, 0.1667, 0.4984], ["C", 0.8333, 0.5, 0.4984], ["C", 0.0, 0.8333, 0.4984], ["C", 0.0, 0.3333, 0.4984], ["Si", 0.1667, 0.6667, 0.4551], ["Si", 0.3333, 0.0, 0.4551], ["Si", 0.1667, 0.1667, 0.4551], ["Si", 0.3333, 0.5, 0.4551], ["Si", 0.5, 0.8333, 0.4551], ["Si", 0.5, 0.3333, 0.4551], ["Si", 0.6667, 0.6667, 0.4551], ["Si", 0.8333, 0.0, 0.4551], ["Si", 0.6667, 0.1667, 0.4551], ["Si", 0.8333, 0.5, 0.4551], ["Si", 0.0, 0.8333, 0.4551], ["Si", 0.0, 0.3333, 0.4551], ["C", 1.0, 0.5, 0.4408], ["C", 0.1667, 0.8333, 0.4408], ["C", 0.0, 0.0, 0.4408], ["C", 0.1667, 0.3333, 0.4408], ["C", 0.3333, 0.6667, 0.4408], ["C", 0.3333, 0.1667, 0.4408], ["C", 0.5, 0.5, 0.4408], ["C", 0.6667, 0.8333, 0.4408], ["C", 0.5, 1.0, 0.4408], ["C", 0.6667, 0.3333, 0.4408], ["C", 0.8333, 0.6667, 0.4408], ["C", 0.8333, 0.1667, 0.4408], ["Si", 1.0, 0.5, 0.3974], ["Si", 0.1667, 0.8333, 0.3974], ["Si", 0.0, 0.0, 0.3974], ["Si", 0.1667, 0.3333, 0.3974], ["Si", 0.3333, 0.6667, 0.3974], ["Si", 0.3333, 0.1667, 0.3974], ["Si", 0.5, 0.5, 0.3974], ["Si", 0.6667, 0.8333, 0.3974], ["Si", 0.5, 1.0, 0.3974], ["Si", 0.6667, 0.3333, 0.3974], ["Si", 0.8333, 0.6667, 0.3974], ["Si", 0.8333, 0.1667, 0.3974], ["C", 0.1667, 0.6667, 0.3829], ["C", 0.3333, 0.0, 0.3829], ["C", 0.1667, 0.1667, 0.3829], ["C", 0.3333, 0.5, 0.3829], ["C", 0.5, 0.8333, 0.3829], ["C", 0.5, 0.3333, 0.3829], ["C", 0.6667, 0.6667, 0.3829], ["C", 0.8333, 0.0, 0.3829], ["C", 0.6667, 0.1667, 0.3829], ["C", 0.8333, 0.5, 0.3829], ["C", 0.0, 0.8333, 0.3829], ["C", 0.0, 0.3333, 0.3829], ["H", 0.1667, 0.6667, 0.3584], ["H", 0.3333, 0.0, 0.3584], ["H", 0.1667, 0.1667, 0.3584], ["H", 0.3333, 0.5, 0.3584], ["H", 0.5, 0.8333, 0.3584], ["H", 0.5, 0.3333, 0.3584], ["H", 0.6667, 0.6667, 0.3584], ["H", 0.8333, 0.0, 0.3584], ["H", 0.6667, 0.1667, 0.3584], ["H", 0.8333, 0.5, 0.3584], ["H", 0.0, 0.8333, 0.3584], ["H", 0.0, 0.3333, 0.3584], ["Si", 0.0008, 0.5064, 0.9998], ["Si", 0.1671, 0.8384, 0.0001], ["Si", 0.9987, 0.0045, 0.9996], ["Si", 0.166, 0.34, 0.9996], ["Si", 0.334, 0.6739, 0.0017], ["Si", 0.3328, 0.1687, 0.9978], ["Si", 0.4995, 0.5013, 0.9998], ["Si", 0.6641, 0.8321, 0.9989], ["Si", 0.5035, 0.0054, 0.9995], ["Si", 0.6656, 0.3341, 0.9992], ["Si", 0.8328, 0.6694, 0.0009], ["Si", 0.8323, 0.1698, 0.0004], ["C", 0.1657, 0.6712, 0.0149], ["C", 0.335, 0.0045, 0.0136], ["C", 0.1673, 0.1715, 0.0128], ["C", 0.3335, 0.5034, 0.014], ["C", 0.5021, 0.8382, 0.0144], ["C", 0.4987, 0.3338, 0.0133], ["C", 0.6651, 0.6675, 0.0144], ["C", 0.8315, 0.0015, 0.0134], ["C", 0.6684, 0.1712, 0.0147], ["C", 0.8321, 0.501, 0.014], ["C", 0.9996, 0.8384, 0.0143], ["C", 0.9997, 0.3374, 0.0139], ["Si", 0.1661, 0.6675, 0.0579], ["Si", 0.3339, 0.001, 0.0572], ["Si", 0.1671, 0.1675, 0.0571], ["Si", 0.3333, 0.5001, 0.0576], ["Si", 0.5007, 0.8345, 0.0576], ["Si", 0.4996, 0.3329, 0.0572], ["Si", 0.666, 0.6666, 0.0576], ["Si", 0.8327, 0.9997, 0.0573], ["Si", 0.6671, 0.1676, 0.0577], ["Si", 0.8329, 0.4995, 0.0575], ["Si", 0.9999, 0.8345, 0.0576], ["Si", 0.9999, 0.3342, 0.0575], ["C", 0.1667, 0.5, 0.072], ["C", 0.3333, 0.8333, 0.072], ["C", 0.1667, 1.0, 0.072], ["C", 0.3333, 0.3333, 0.072], ["C", 0.5, 0.6667, 0.072], ["C", 0.5, 0.1667, 0.072], ["C", 0.6667, 0.5, 0.072], ["C", 0.8333, 0.8333, 0.072], ["C", 0.6667, 1.0, 0.072], ["C", 0.8333, 0.3333, 0.072], ["C", 0.0, 0.6667, 0.072], ["C", 0.0, 0.1667, 0.072], ["Si", 0.1667, 0.5, 0.1155], ["Si", 0.3333, 0.8333, 0.1155], ["Si", 0.1667, 1.0, 0.1155], ["Si", 0.3333, 0.3333, 0.1155], ["Si", 0.5, 0.6667, 0.1155], ["Si", 0.5, 0.1667, 0.1155], ["Si", 0.6667, 0.5, 0.1155], ["Si", 0.8333, 0.8333, 0.1155], ["Si", 0.6667, 1.0, 0.1155], ["Si", 0.8333, 0.3333, 0.1155], ["Si", 0.0, 0.6667, 0.1155], ["Si", 0.0, 0.1667, 0.1155], ["C", 0.1667, 0.6667, 0.1299], ["C", 0.3333, 0.0, 0.1299], ["C", 0.1667, 0.1667, 0.1299], ["C", 0.3333, 0.5, 0.1299], ["C", 0.5, 0.8333, 0.1299], ["C", 0.5, 0.3333, 0.1299], ["C", 0.6667, 0.6667, 0.1299], ["C", 0.8333, 0.0, 0.1299], ["C", 0.6667, 0.1667, 0.1299], ["C", 0.8333, 0.5, 0.1299], ["C", 0.0, 0.8333, 0.1299], ["C", 0.0, 0.3333, 0.1299], ["Si", 0.1667, 0.6667, 0.1732], ["Si", 0.3333, 0.0, 0.1732], ["Si", 0.1667, 0.1667, 0.1732], ["Si", 0.3333, 0.5, 0.1732], ["Si", 0.5, 0.8333, 0.1732], ["Si", 0.5, 0.3333, 0.1732], ["Si", 0.6667, 0.6667, 0.1732], ["Si", 0.8333, 0.0, 0.1732], ["Si", 0.6667, 0.1667, 0.1732], ["Si", 0.8333, 0.5, 0.1732], ["Si", 0.0, 0.8333, 0.1732], ["Si", 0.0, 0.3333, 0.1732], ["C", 1.0, 0.5, 0.1875], ["C", 0.1667, 0.8333, 0.1875], ["C", 0.0, 0.0, 0.1875], ["C", 0.1667, 0.3333, 0.1875], ["C", 0.3333, 0.6667, 0.1875], ["C", 0.3333, 0.1667, 0.1875], ["C", 0.5, 0.5, 0.1875], ["C", 0.6667, 0.8333, 0.1875], ["C", 0.5, 1.0, 0.1875], ["C", 0.6667, 0.3333, 0.1875], ["C", 0.8333, 0.6667, 0.1875], ["C", 0.8333, 0.1667, 0.1875], ["Si", 1.0, 0.5, 0.2309], ["Si", 0.1667, 0.8333, 0.2309], ["Si", 0.0, 0.0, 0.2309], ["Si", 0.1667, 0.3333, 0.2309], ["Si", 0.3333, 0.6667, 0.2309], ["Si", 0.3333, 0.1667, 0.2309], ["Si", 0.5, 0.5, 0.2309], ["Si", 0.6667, 0.8333, 0.2309], ["Si", 0.5, 1.0, 0.2309], ["Si", 0.6667, 0.3333, 0.2309], ["Si", 0.8333, 0.6667, 0.2309], ["Si", 0.8333, 0.1667, 0.2309], ["C", 0.1667, 0.6667, 0.2454], ["C", 0.3333, 0.0, 0.2454], ["C", 0.1667, 0.1667, 0.2454], ["C", 0.3333, 0.5, 0.2454], ["C", 0.5, 0.8333, 0.2454], ["C", 0.5, 0.3333, 0.2454], ["C", 0.6667, 0.6667, 0.2454], ["C", 0.8333, 0.0, 0.2454], ["C", 0.6667, 0.1667, 0.2454], ["C", 0.8333, 0.5, 0.2454], ["C", 0.0, 0.8333, 0.2454], ["C", 0.0, 0.3333, 0.2454], ["H", 0.1667, 0.6667, 0.2699], ["H", 0.3333, 0.0, 0.2699], ["H", 0.1667, 0.1667, 0.2699], ["H", 0.3333, 0.5, 0.2699], ["H", 0.5, 0.8333, 0.2699], ["H", 0.5, 0.3333, 0.2699], ["H", 0.6667, 0.6667, 0.2699], ["H", 0.8333, 0.0, 0.2699], ["H", 0.6667, 0.1667, 0.2699], ["H", 0.8333, 0.5, 0.2699], ["H", 0.0, 0.8333, 0.2699], ["H", 0.0, 0.3333, 0.2699], ["Hf", 0.8882, 0.8381, 0.7685], ["O", 0.8279, 0.6701, 0.6679], ["O", 0.3876, 0.3033, 0.8903], ["Zr", 0.2728, 0.1239, 0.7968], ["O", 0.7461, 0.5468, 0.7285], ["O", 0.8406, 0.1646, 0.6674], ["Zr", 0.6681, 0.9568, 0.875], ["Hf", 0.4652, 0.8057, 0.6989], ["O", 0.9975, 0.7804, 0.9102], ["Hf", 0.334, 0.1667, 0.7124], ["O", 0.659, 0.3261, 0.9606], ["O", 0.6417, 0.5351, 0.8421], ["O", 0.4976, 0.4922, 0.9619], ["O", 0.2685, 0.9399, 0.7864], ["O", 0.4954, 0.1426, 0.7222], ["O", 0.0598, 0.5345, 0.7781], ["O", 0.6608, 0.9873, 0.7135], ["O", 0.3942, 0.5837, 0.9131], ["O", 0.0222, 0.0398, 0.782], ["O", 0.8708, 0.2366, 0.7889], ["Hf", 0.9957, 0.1813, 0.9316], ["O", 0.5052, 0.6575, 0.7206], ["O", 0.6629, 0.3124, 0.6663], ["O", 0.3284, 0.677, 0.9648], ["O", 0.6036, 0.0964, 0.8477], ["Hf", 0.5434, 0.631, 0.8249], ["Zr", 0.0349, 0.3558, 0.6943], ["Hf", 0.6961, 0.2363, 0.8091], ["O", 0.2287, 0.1514, 0.8422], ["Hf", 0.6654, 0.1456, 0.9304], ["O", 0.5556, 0.8259, 0.8359], ["Zr", 0.217, 0.3016, 0.8683], ["O", 0.5253, 0.0258, 0.9629], ["O", 0.753, 0.7448, 0.8017], ["Hf", 0.4452, 0.916, 0.8146], ["O", 0.8267, 0.1276, 0.9018], ["Hf", 0.4161, 0.1331, 0.8662], ["O", 0.0937, 0.6091, 0.9051], ["Hf", 0.1363, 0.9694, 0.9314], ["O", 0.0075, 0.5191, 0.9618], ["O", 0.966, 0.714, 0.7789], ["Hf", 0.1737, 0.5081, 0.8144], ["O", 0.9695, 0.1512, 0.7209], ["Hf", 0.2112, 0.5437, 0.9331], ["O", 0.3161, 0.7134, 0.7964], ["Hf", 0.8224, 0.5899, 0.8212], ["Hf", 0.1883, 0.7486, 0.7626], ["O", 0.673, 0.5313, 0.9166], ["O", 0.8348, 0.1717, 0.9621], ["O", 0.1633, 0.4162, 0.7318], ["O", 0.3285, 0.1611, 0.6671], ["Hf", 0.8337, 0.9842, 0.6949], ["Hf", 0.8883, 0.5751, 0.9305], ["O", 0.5456, 0.9571, 0.9056], ["Hf", 0.1333, 0.7808, 0.8731], ["O", 0.4686, 0.1998, 0.8182], ["O", 0.0064, 0.0229, 0.961], ["Hf", 0.8715, 0.4901, 0.7486], ["Zr", 0.3629, 0.4585, 0.7485], ["O", 0.8349, 0.6663, 0.9639], ["O", 0.0065, 0.4876, 0.6663], ["O", 0.2636, 0.9857, 0.8967], ["O", 0.3131, 0.9218, 0.8473], ["O", 0.1964, 0.362, 0.7881], ["O", 0.8343, 0.3795, 0.9102], ["O", 0.6596, 0.8172, 0.9615], ["O", 0.3342, 0.7932, 0.7311], ["O", 0.5468, 0.2067, 0.9048], ["O", 0.1545, 0.3504, 0.9608], ["O", 0.8386, 0.8288, 0.722], ["O", 0.0396, 0.663, 0.7254], ["O", 0.3308, 0.172, 0.9589], ["O", 0.3371, 0.4938, 0.8422], ["O", 0.8285, 0.41, 0.8419], ["O", 0.1222, 0.6008, 0.8496], ["O", 0.8416, 0.3247, 0.7211], ["O", 0.5816, 0.0535, 0.786], ["Hf", 0.9712, 0.4186, 0.8741], ["O", 0.1524, 0.9693, 0.7218], ["O", 0.4554, 0.3939, 0.7166], ["Hf", 0.6567, 0.1715, 0.697], ["O", 0.6904, 0.7961, 0.8908], ["O", 0.1035, 0.3622, 0.9033], ["O", 0.1577, 0.3242, 0.6656], ["Hf", 0.501, 0.338, 0.9306], ["Hf", 0.0197, 0.8009, 0.6963], ["O", 0.4814, 0.5564, 0.784], ["O", 0.7435, 0.4245, 0.7867], ["O", 0.9849, 0.9744, 0.6668], ["Hf", 0.5996, 0.6751, 0.9271], ["O", 0.5128, 0.5021, 0.6631], ["O", 0.3403, 0.674, 0.6661], ["O", 0.1565, 0.8234, 0.6651], ["O", 0.9749, 0.7441, 0.8466], ["O", 0.5123, 0.9927, 0.6672], ["Hf", 0.6302, 0.5898, 0.6989], ["O", 0.2963, 0.2297, 0.7573], ["Zr", 0.0185, 0.2238, 0.7656], ["O", 0.6624, 0.8203, 0.6674], ["O", 0.1637, 0.8514, 0.9631], ["O", 0.0983, 0.1147, 0.9046], ["O", 0.0523, 0.3247, 0.8452]]}, "definitions": "The barrier for holes is the channel's valence edge less the insulator's, and that for electrons is the insulator's conduction edge less the channel's. By our own rule, the glass's valence edge passes over one filled level for every 20 anions, which in oxides usually puts it 0.2 to 0.7 eV under the highest, and with nitrogen can put it further. Its conduction edge passes over up to as many empty levels that are spread over fewer than ten atoms.", "run_times": ["r²SCAN and HSE06 on the channel's crystal (8 atoms): 8 s on 16 vCPUs (Intel Xeon).", "melt, quench and vibrations of the glass with PET-MAD, 6 runs (105 atoms): 1,433 to 2,146 s each on 4 vCPUs (AMD EPYC).", "r²SCAN relaxation of the glass in the DFT code, 6 runs (105 atoms): 159 to 619 s each on 16 vCPUs (AMD EPYC, Intel Xeon).", "levels of the glass in the DFT code, once with HSE06 and twice with dielectric-dependent PBE0, 6 runs (105 atoms): 418 to 557 s each on 16 vCPUs (AMD EPYC).", "melt and quench of the insulator on the channel with PET-MAD, 10 runs (270 atoms): 1,040 to 2,399 s each on 16 vCPUs (AMD EPYC, Intel Xeon).", "r²SCAN relaxation of the stack in the DFT code, 10 runs (366 atoms): 287 to 881 s each on 16 vCPUs (AMD EPYC, Intel Xeon)."]}